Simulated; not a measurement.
{"formula": "AlN", "crystal": "AlN", "space_group": "P6_3mc", "property": "how much a point defect lowers the lattice thermal conductivity", "of": {"defect": "Hf on Al's site", "site": "2b (0.3333, 0.6667, 0.0017)", "charge": 1, "unpaired_electrons": 0, "guest's_distance_from_that_site_in_r²SCAN_Å": 0.07, "masses_amu": {"Hf": 178.5, "Al": 27.0}, "1e20_per_cm3_as_percent_of_the_atoms": 0.1}, "series": ["Defects on Al's site in AlN, at a charge of +1, as scatterers of heat", "Hf on Al's site in AlN, at each charge, as a scatterer of heat", "Hf on Al's site in different crystals, at a charge of +1, as a scatterer of heat"], "method": {"programs": "VASP 6.6.1 for the forces, phono3py 4.13 for three-phonon scattering and the Boltzmann equation, FourPhonon 1.3 for four-phonon scattering, and our own scripts for the sum over the three lowest branches, isotope scattering (by Tamura's formula), relaxations, force constants and T-matrix", "steps": ["The defect's spin and starting structure were taken from a separate search of ours in VASP, among several structures.", "It was relaxed in r²SCAN in supercells of 72 and 192 sites, and from r²SCAN's structure in HSE06 and in PBEsol in 72, each at that method's own lattice constants, in a uniform background charge. Since one k-point can distort a defect in the small supercell, r²SCAN relaxed it there with 3 symmetric ones, and the force that one alone then leaves was taken out of the other two methods' relaxations. Its distances and stretching constants are given for the large supercell in r²SCAN, and for the small one in the other two.", "In each of those, force constants were calculated for the guest and its first neighbours, and for any far-moved or spin-bearing atoms and their neighbours, by moves of ±0.02 Å, with symmetry used for equivalent atoms. In r²SCAN's small supercell that was done for the nearest 18 atoms, out to about the second neighbours, and every method takes the outer ones' part from there. HSE06 and PBEsol take the change from the small supercell to the large one from r²SCAN. Further out, to about 9 Å, the change in the force constants comes from the defect's strain and the pure crystal's third-order constants.", "Each phonon's rate of scattering is the T-matrix's, which holds to all orders for one defect in an endless crystal (after Mingo and others, 2010). It's averaged over the defect's orientations, multiplied by the concentration, and added to the phonon's other rates. A rate that is given for a frequency is a weighted mean over the phonons within about 12% of it, each scaled to it as the fourth power (or within about 20% and as the square, for the pure crystal's). So near a sharp resonance it can be far from the rate at that very frequency. Mass and bonds interfere, so their separate parts don't add up to the whole. A resonance here is a frequency at which one scattering channel's phase shift rises through an odd multiple of π/2, where that channel scatters as strongly as it can. It may be sharp or very broad, and is counted only if the shift goes on by at least 0.1π before it falls back. The shifts are found with the crystal's spectrum smoothed over about 0.2% of its highest frequency, so a resonance that needs a sharper feature of that spectrum, such as a flat band's edge, isn't counted. In 200 tests on coarser grids of frequencies and wavevectors, 96% gave the same result within 3%. In the others the lowest resonance moved by up to 60%, or was found on only one grid.", "The pure crystal was relaxed in each method, at 0 K and with no thermal expansion. HSE06's was relaxed in r²SCAN with the hybrid's change in the forces and stress added, as found in a supercell of 72 atoms.", "Its harmonic force constants come from moving each atom by ±0.02 Å, in r²SCAN in a supercell of 192 atoms. HSE06's and PBEsol's are those, plus the method's own difference from r²SCAN in 72 atoms. Each supercell has one k-point, away from Γ, and a cutoff of 420 eV. The dipoles' long-range part has VASP's Born charges in PBEsol, and the electronic permittivity in r²SCAN from our DFT code. It's multiplied by 1.01 in HSE06 and 0.92 in PBEsol, as fitted to their distant force constants.", "Its third- and fourth-order constants were fitted to the forces in small, randomly shaken supercells, in r²SCAN and in PBEsol. HSE06 has no fit of its own. It takes r²SCAN's, with the third order multiplied by 0.99, the ratio of the two methods' cubic forces in one shaken supercell.", "The conductivity is the lattice's alone, with three-phonon, four-phonon and natural isotope scattering, and is a mean over directions unless one is named. Relaxation times were summed over a mesh of 10,625 wavevectors, except in the three lowest branches, which our own script summed over 6,000 distinct ones that crowd towards Γ. There the three- and four-phonon rates are interpolated, with the three-phonon ones near Γ calculated on meshes two and four times as fine. For longer waves than were calculated, both are taken to fall as the square of the frequency. What the full solution of the Boltzmann equation adds to the relaxation times' result was taken from a mesh of 2,025 wavevectors, and the tunnelling between branches was added."], "known_error": "This method missed our pass mark against measurements at 300 K. For 11 impurities that give few free carriers, r²SCAN's added thermal resistivity is typically off by a factor of 1.6, either way, where the mark was 1.5. The worst three are off by 2.5 to 3, and the conductivity itself typically by 22%. Of 21 pairs of their samples that differ clearly, 15 are in the right order. A twelfth impurity gave no result. It's much worse for dopants that give free carriers. For five in Si, 3C-SiC and GaN, the measured added resistivity is typically four times r²SCAN's, and can be far more, probably because the carriers' own scattering is left out. So these values aren't those of a crystal with that many free carriers. The change in the force constants is cut off beyond the nearest atoms, in every method alike. Against r²SCAN's own forces for a frozen sound wave, on ten dopants, that put the bonds' part of the scattering off by about 10% in the middle of the acoustic band, and by a typical factor of 1.5 (2.7 at worst) at the lowest frequencies tested, either way. Against published calculations of 12 defects, r²SCAN's added resistivity is within 40% for nine. For three shallow dopants it's about two to four times smaller than theirs, which we haven't explained."}, "results": {"r²SCAN": {"mean_conductivity_at_300_K_without_free_carriers_W_per_m_K": {"pure": 339, "1e17 per cm³": 336, "1e18 per cm³": 313, "1e19 per cm³": 237, "1e20 per cm³": 110, "1e21 per cm³": 28.1}, "defects_per_cm3_that_lower_it_by": {"a tenth": 1.4e+18, "half": 3.5e+19}, "with_1e20_defects_per_cm3": {"fall_at_300_K_percent": 67, "added_thermal_resistivity_at_300_K_m_K_per_kW": 6.1, "conductivity_at_300_K_with_part_of_the_scattering_W_per_m_K": {"the change of mass alone": 119, "the change of the bonds alone": 224}, "other_conductivities_W_per_m_K": {"across c, at 300 K": {"pure": 347, "with_defects": 109}, "along c, at 300 K": {"pure": 324, "with_defects": 113}, "at 200 K": {"pure": 724, "with_defects": 136}, "at 400 K": {"pure": 219, "with_defects": 91.9}, "at 600 K": {"pure": 129, "with_defects": 68.4}, "with boundaries that limit free paths to 20 nm, at 300 K": {"pure": 36.8, "with_defects": 28.9}, "with boundaries that limit free paths to 100 nm, at 300 K": {"pure": 103, "with_defects": 57.8}, "with boundaries that limit free paths to 1000 nm, at 300 K": {"pure": 227, "with_defects": 82.4}}, "below_which_half_of_the_heat_is_carried_by_relaxation_times_at_300_K": {"frequency_THz": {"pure": 5.4}, "free_path_nm": {"pure": 280}}, "mean_scattering_rates_of_phonons_at_300_K_per_ns": {"2 THz": {"by_the_defects": 9.7, "by_their_mass_alone": 6.5, "by_their_bonds_alone": 0.39, "in_the_pure_crystal": 3.2}, "3 THz": {"by_the_defects": 350, "by_their_mass_alone": 110, "by_their_bonds_alone": 2.3, "in_the_pure_crystal": 7.0}, "4 THz": {"by_the_defects": 430, "by_their_mass_alone": 560, "by_their_bonds_alone": 8.9, "in_the_pure_crystal": 13}, "6 THz": {"by_the_defects": 95, "by_their_mass_alone": 91, "by_their_bonds_alone": 75, "in_the_pure_crystal": 32}, "8 THz": {"by_the_defects": 79, "by_their_mass_alone": 56, "by_their_bonds_alone": 55, "in_the_pure_crystal": 63}, "12 THz": {"by_the_defects": 75, "by_their_mass_alone": 75, "by_their_bonds_alone": 23, "in_the_pure_crystal": 150}}}, "lowest_resonance": {"frequency_THz": 3.1}, "the_guest's_neighbours": [{"to": "3 N", "distance_Å": 2.02, "stretching_constant_eV_per_Å2": 16.5}, {"to": "1 N", "distance_Å": 2.04, "stretching_constant_eV_per_Å2": 13.8}], "Al's_neighbours_in_the_pure_crystal": [{"to": "3 N", "distance_Å": 1.89, "stretching_constant_eV_per_Å2": 9.0}, {"to": "1 N", "distance_Å": 1.9, "stretching_constant_eV_per_Å2": 8.2}], "principal_stiffnesses_against_moving_that_atom_alone_eV_per_Å2": {"Hf": [27.8, 35.5, 35.5], "Al in the pure crystal": [20.8, 23.0, 23.0]}}, "HSE06": {"mean_conductivity_at_300_K_without_free_carriers_W_per_m_K": {"pure": 334, "1e17 per cm³": 331, "1e18 per cm³": 309, "1e19 per cm³": 234, "1e20 per cm³": 109, "1e21 per cm³": 27.8}, "defects_per_cm3_that_lower_it_by": {"a tenth": 1.4e+18, "half": 3.6e+19}, "with_1e20_defects_per_cm3": {"fall_at_300_K_percent": 67, "added_thermal_resistivity_at_300_K_m_K_per_kW": 6.2, "conductivity_at_300_K_with_part_of_the_scattering_W_per_m_K": {"the change of mass alone": 118, "the change of the bonds alone": 221}, "other_conductivities_W_per_m_K": {"across c, at 300 K": {"pure": 342, "with_defects": 108}, "along c, at 300 K": {"pure": 320, "with_defects": 112}, "at 200 K": {"pure": 712, "with_defects": 134}, "at 400 K": {"pure": 216, "with_defects": 90.9}, "at 600 K": {"pure": 127, "with_defects": 67.6}, "with boundaries that limit free paths to 20 nm, at 300 K": {"pure": 36.8, "with_defects": 28.8}, "with boundaries that limit free paths to 100 nm, at 300 K": {"pure": 102, "with_defects": 57.3}, "with boundaries that limit free paths to 1000 nm, at 300 K": {"pure": 224, "with_defects": 81.6}}, "below_which_half_of_the_heat_is_carried_by_relaxation_times_at_300_K": {"frequency_THz": {"pure": 5.3}, "free_path_nm": {"pure": 280}}, "mean_scattering_rates_of_phonons_at_300_K_per_ns": {"2 THz": {"by_the_defects": 10, "by_their_mass_alone": 6.7, "by_their_bonds_alone": 0.44, "in_the_pure_crystal": 3.3}, "3 THz": {"by_the_defects": 370, "by_their_mass_alone": 110, "by_their_bonds_alone": 2.6, "in_the_pure_crystal": 7.1}, "4 THz": {"by_the_defects": 420, "by_their_mass_alone": 550, "by_their_bonds_alone": 10, "in_the_pure_crystal": 14}, "6 THz": {"by_the_defects": 95, "by_their_mass_alone": 89, "by_their_bonds_alone": 79, "in_the_pure_crystal": 32}, "8 THz": {"by_the_defects": 80, "by_their_mass_alone": 58, "by_their_bonds_alone": 54, "in_the_pure_crystal": 65}, "12 THz": {"by_the_defects": 75, "by_their_mass_alone": 75, "by_their_bonds_alone": 24, "in_the_pure_crystal": 150}}}, "lowest_resonance": {"frequency_THz": 3.1}, "the_guest's_neighbours": [{"to": "3 N", "distance_Å": 2.01, "stretching_constant_eV_per_Å2": 17.0}, {"to": "1 N", "distance_Å": 2.04, "stretching_constant_eV_per_Å2": 13.7}], "Al's_neighbours_in_the_pure_crystal": [{"to": "3 N", "distance_Å": 1.89, "stretching_constant_eV_per_Å2": 8.8}, {"to": "1 N", "distance_Å": 1.9, "stretching_constant_eV_per_Å2": 7.9}], "principal_stiffnesses_against_moving_that_atom_alone_eV_per_Å2": {"Hf": [27.8, 35.8, 35.8], "Al in the pure crystal": [20.6, 22.8, 22.8]}}, "PBEsol": {"mean_conductivity_at_300_K_without_free_carriers_W_per_m_K": {"pure": 308, "1e17 per cm³": 305, "1e18 per cm³": 285, "1e19 per cm³": 217, "1e20 per cm³": 102, "1e21 per cm³": 26.2}, "defects_per_cm3_that_lower_it_by": {"a tenth": 1.5e+18, "half": 3.7e+19}, "with_1e20_defects_per_cm3": {"fall_at_300_K_percent": 67, "added_thermal_resistivity_at_300_K_m_K_per_kW": 6.5, "conductivity_at_300_K_with_part_of_the_scattering_W_per_m_K": {"the change of mass alone": 111, "the change of the bonds alone": 206}, "other_conductivities_W_per_m_K": {"across c, at 300 K": {"pure": 314, "with_defects": 100}, "along c, at 300 K": {"pure": 297, "with_defects": 106}, "at 200 K": {"pure": 644, "with_defects": 125}, "at 400 K": {"pure": 201, "with_defects": 85.1}, "at 600 K": {"pure": 118, "with_defects": 63.2}, "with boundaries that limit free paths to 20 nm, at 300 K": {"pure": 35.5, "with_defects": 27.9}, "with boundaries that limit free paths to 100 nm, at 300 K": {"pure": 97.6, "with_defects": 55.2}, "with boundaries that limit free paths to 1000 nm, at 300 K": {"pure": 211, "with_defects": 78.1}}, "below_which_half_of_the_heat_is_carried_by_relaxation_times_at_300_K": {"frequency_THz": {"pure": 5.2}, "free_path_nm": {"pure": 260}}, "mean_scattering_rates_of_phonons_at_300_K_per_ns": {"2 THz": {"by_the_defects": 13, "by_their_mass_alone": 8.2, "by_their_bonds_alone": 0.51, "in_the_pure_crystal": 3.7}, "3 THz": {"by_the_defects": 410, "by_their_mass_alone": 160, "by_their_bonds_alone": 3.0, "in_the_pure_crystal": 7.8}, "4 THz": {"by_the_defects": 330, "by_their_mass_alone": 440, "by_their_bonds_alone": 12, "in_the_pure_crystal": 15}, "6 THz": {"by_the_defects": 84, "by_their_mass_alone": 74, "by_their_bonds_alone": 76, "in_the_pure_crystal": 36}, "8 THz": {"by_the_defects": 85, "by_their_mass_alone": 65, "by_their_bonds_alone": 43, "in_the_pure_crystal": 70}, "12 THz": {"by_the_defects": 71, "by_their_mass_alone": 72, "by_their_bonds_alone": 22, "in_the_pure_crystal": 180}}}, "lowest_resonance": {"frequency_THz": 3.0}, "the_guest's_neighbours": [{"to": "3 N", "distance_Å": 2.01, "stretching_constant_eV_per_Å2": 16.5}, {"to": "1 N", "distance_Å": 2.04, "stretching_constant_eV_per_Å2": 13.5}], "Al's_neighbours_in_the_pure_crystal": [{"to": "3 N", "distance_Å": 1.89, "stretching_constant_eV_per_Å2": 8.8}, {"to": "1 N", "distance_Å": 1.9, "stretching_constant_eV_per_Å2": 7.9}], "principal_stiffnesses_against_moving_that_atom_alone_eV_per_Å2": {"Hf": [26.8, 34.2, 34.2], "Al in the pure crystal": [19.6, 21.8, 21.8]}}}, "agreement": "At 300 K, 1e20 of these defects per cm³ lower the mean conductivity by 67% in r²SCAN, 67% in HSE06 and 67% in PBEsol. So the methods agree closely on the added resistivity, whose largest value is 1.07 times the smallest. Beside that of the Al that it replaces, the guest's mean stiffness is 48% higher in r²SCAN, 50% higher in HSE06 and 51% higher in PBEsol. In every method the change of mass alone scatters more than that of the bonds. The lowest resonance is at 3.1 THz in r²SCAN, 3.1 THz in HSE06 and 3.0 THz in PBEsol.", "structure": {"host": {"cell_in_Å": {"r²SCAN": {"a": 3.105, "c": 4.976}, "HSE06": {"a": 3.104, "c": 4.975}, "PBEsol": {"a": 3.113, "c": 4.982}}, "sites_in_r²SCAN": [["Al", "2b", 0.3333, 0.6667, 0.0017], ["N", "2b", 0.3333, 0.6667, 0.3833]], "starting_structure": "a measured one from the Crystallography Open Database"}, "the_guest's_place_in_r²SCAN_as_fractions_of_the_cell": [0.333, 0.666, 0.987], "nearby_atoms_in_r²SCAN_in_Å_from_the_guest_with_x_along_a_and_y_in_the_plane_of_a_and_b": [["Hf", 0.0, 0.0, 0.0], ["N", 1.68, -0.97, -0.57], ["N", 0.0, 1.94, -0.57], ["N", -1.68, -0.97, -0.57], ["N", 0.0, 0.0, 2.04], ["N", 0.0, 0.0, -2.93], ["Al", 1.6, -0.92, -2.47], ["Al", 0.0, 1.85, -2.47], ["Al", -1.6, -0.92, -2.47], ["Al", -1.58, 2.75, 0.08], ["Al", 1.59, -2.74, 0.08], ["Al", 3.17, 0.0, 0.08], ["Al", 1.59, 2.74, 0.08], ["Al", -3.17, 0.0, 0.08], ["Al", -1.58, -2.75, 0.08], ["Al", 1.58, -0.91, 2.6], ["Al", 0.0, 1.83, 2.6], ["Al", -1.58, -0.91, 2.6]]}, "notes": {"on all the methods": ["These values are for this defect alone, spread at random, with no clusters or precipitates. The higher concentrations may be far more than the crystal can dissolve.", "A charged defect comes with free carriers or with other defects that balance its charge, and their own scattering is left out, as is any heat that carriers conduct. For a shallow dopant, the free carriers can scatter more than the dopant does.", "The charge's pull on the ions is included only within the supercell. In 16 tests in r²SCAN, carrying it on to 11 Å by Coulomb's law typically raised the added resistivity by about 10% (from −4 to +21%), so it's probably a little low here, unless other charges screen that pull. The rates at the lowest frequencies typically rose by half, and at most nearly threefold, while some others fell. In 56 more tests it moved the lowest resonance by over 10% in about a tenth, and at most by a factor of two.", "Spin–orbit coupling is left out.", "In r²SCAN, the added resistivity at 1e20 per cm³ changes by 1.9% without the finest mesh of wavevectors, by relaxation times, and by 1% if the second neighbours' own force constants come from the strain alone.", "The pure crystal's own force constants and scattering rates were calculated once beforehand, in 203 core-hours, which the runs below leave out.", "VASP prints its BRMIX warning once in a charged cell's first, rough run, since that starts from neutral atoms' density. That one is harmless."]}, "run_times": ["r²SCAN relaxation in VASP, 2 runs (72 to 192 atoms): 421 to 682 s each on 32 vCPUs (AMD EPYC, Intel Xeon).", "r²SCAN relaxation in VASP (72 atoms): 66 s on 16 vCPUs (Intel Xeon).", "r²SCAN force constants in VASP (72 atoms): 1,323 s on 16 vCPUs (Intel Xeon).", "the change in the force constants, and the supercell's stability, 4 runs: 2 s each on 4 vCPUs (AMD EPYC).", "r²SCAN force constants in VASP, 2 runs (192 atoms): 929 to 1,672 s each on 32 vCPUs (AMD EPYC, Intel Xeon).", "the T-matrix, and the Boltzmann equation in phono3py, 3 runs: 182 to 193 s each on 16 vCPUs (AMD EPYC, Intel Xeon).", "the scattering's phase shifts, for any resonances, 3 runs: 49 to 91 s each on 16 vCPUs (AMD EPYC).", "HSE06 relaxation in VASP (72 atoms): 223 s on 16 vCPUs (AMD EPYC).", "HSE06 force constants in VASP (72 atoms): 1,546 s on 16 vCPUs (AMD EPYC).", "PBEsol relaxation in VASP (72 atoms): 72 s on 16 vCPUs (Intel Xeon).", "PBEsol force constants in VASP (72 atoms): 230 s on 16 vCPUs (Intel Xeon)."]}